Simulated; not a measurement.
{"formula": "TiTa2C3", "space_group": "Immm", "property": "phonon spectrum", "method": {"name": "harmonic phonons by finite displacements in r²SCAN", "program": "The DFT code for the forces and phonopy 4.13 for the interpolation, with our own scripts for the force constants and sums", "known_error": "In our tests on crystals that r²SCAN makes metals without moments, the entropy at 298 K was typically 2% from the measured one and at worst 13% too low (13 crystals), the highest optical frequency at Γ, without any longitudinal shift, typically 4% and at worst 14% (14), and the zone's boundary wasn't tested."}, "notes": ["The force constants are from frozen waves at 12 distinct wavevectors, on a superlattice that is at least 8 Å across.", "The electrons are smeared by 0.15 eV, which weakens any anomaly that comes from the Fermi surface.", "On a superlattice under 10 Å across the displacements may be off by 5% or more, since it has few of the long waves on which they rest.", "The sums over the modes are given whether or not the crystal survives to each temperature, and leave out anharmonicity, thermal expansion and the electrons' part.", "The k-points can move a metal's low modes far: in our tests a denser mesh raised one by half in one metal, and made a large imaginary one real in another.", "An instability that the Fermi surface causes between the calculated wavevectors could be missed, as could a weak one to a uniform strain.", "The Debye temperature is that of a Debye spectrum with the same mean frequency, and can lie far from the usual one, which rests on the sound waves.", "The dispersion's lines are in the reciprocal axes of the conventional cell, and run from Γ up to the wave that doubles the primitive cell. A point with * is interpolated, which is least sure for the lowest branches, and can make a real mode imaginary. On a superlattice under 10 Å across, a low mode with * can be off by half or more, as one was in our test of HfVGe.", "Wavevectors q are in the reciprocal axes of the conventional cell.", "The values leave out spin–orbit coupling."], "structure": {"cell": {"a": 3.129, "b": 4.416, "c": 9.382}, "sites": [["Ti", "2a", 0, 0, 0], ["Ta", "4i", 0, 0, 0.3353], ["C", "2d", 0.5, 0, 0.5], ["C", "4j", 0.5, 0, 0.1646]], "relaxed_in": "r²SCAN", "starting_structure": "a calculated one from the Alexandria database"}, "values": {"has_imaginary_modes": false, "highest_frequency_cm-1": 735, "optical_frequencies_at_gamma_cm-1": [136, 173, 176, 211, 257, 274, 544, 548, 550, 590, 593, 614, 632, 654, 676], "frequencies_at_zone_boundary_cm-1": {"q = (0, 0, 1)": [96, 111, 121, 148, 162, 164, 229, 269, 273, 549, 557, 565, 573, 573, 610, 631, 632, 659], "q = (0, 1/2, 1/2)": [108, 118, 120, 121, 159, 160, 215, 254, 290, 547, 550, 557, 564, 609, 643, 644, 661, 728], "q = (1/2, 1/2, 0)": [119, 120, 122, 167, 169, 187, 254, 264, 310, 558, 583, 587, 591, 629, 651, 656, 676, 735], "q = (1/2, 0, 1/2)": [127, 153, 153, 160, 180, 190, 259, 289, 304, 545, 573, 583, 590, 596, 604, 632, 651, 689]}, "dispersion_cm-1": {"(ζ, 0, 0)": {"ζ = 0": [0, 0, 0, 136, 173, 176, 211, 257, 274, 544, 548, 550, 590, 593, 614, 632, 654, 676], "ζ = 1/4*": [94, 101, 141, 142, 164, 170, 252, 259, 280, 549, 577, 582, 593, 594, 605, 613, 655, 656], "ζ = 1/2": [108, 152, 160, 166, 181, 182, 259, 289, 297, 548, 580, 583, 595, 599, 600, 614, 655, 678], "ζ = 3/4*": [132, 133, 149, 152, 158, 158, 257, 260, 280, 545, 552, 561, 579, 590, 605, 617, 657, 660], "ζ = 1": [96, 111, 121, 148, 162, 164, 229, 269, 273, 549, 557, 565, 573, 573, 610, 631, 632, 659]}, "(0, ζ, 0)": {"ζ = 0": [0, 0, 0, 136, 173, 176, 211, 257, 274, 544, 548, 550, 590, 593, 614, 632, 654, 676], "ζ = 1/4*": [72, 73, 107, 132, 149, 169, 209, 262, 263, 543, 547, 549, 581, 610, 632, 649, 650, 691], "ζ = 1/2": [107, 114, 117, 120, 138, 168, 212, 252, 270, 546, 549, 551, 566, 626, 636, 642, 676, 707], "ζ = 3/4*": [104, 108, 123, 126, 162, 179, 224, 265, 272, 547, 558, 558, 564, 608, 620, 635, 653, 674], "ζ = 1": [96, 111, 121, 148, 162, 164, 229, 269, 273, 549, 557, 565, 573, 573, 610, 631, 632, 659]}, "(0, 0, ζ)": {"ζ = 0": [0, 0, 0, 136, 173, 176, 211, 257, 274, 544, 548, 550, 590, 593, 614, 632, 654, 676], "ζ = 1/4*": [37, 41, 66, 127, 171, 178, 214, 265, 274, 546, 550, 559, 584, 589, 615, 622, 650, 673], "ζ = 1/2": [71, 74, 114, 115, 164, 177, 220, 273, 274, 550, 552, 573, 580, 581, 603, 620, 642, 667], "ζ = 3/4*": [91, 99, 116, 145, 154, 173, 227, 272, 273, 550, 556, 566, 575, 578, 606, 627, 635, 660], "ζ = 1": [96, 111, 121, 148, 162, 164, 229, 269, 273, 549, 557, 565, 573, 573, 610, 631, 632, 659]}}, "density_of_states": {"bin_width_cm-1": 40, "percent_of_modes": [0, 1, 7, 15, 10, 2, 12, 3, 0, 0, 0, 0, 0, 9, 14, 12, 10, 4, 0]}, "mean_frequency_cm-1": 396, "mean_frequency_by_element_cm-1": {"Ti": 263, "Ta": 149, "C": 605}, "debye_temperature_of_the_mean_frequency_K": 760, "widest_gap_cm-1": 233, "branch_groups": [{"branches": 6, "range_cm-1": [0, 190], "kinetic_energy_percent": {"Ta": 95}}, {"branches": 3, "range_cm-1": [208, 310], "kinetic_energy_percent": {"Ti": 90}}, {"branches": 9, "range_cm-1": [543, 735], "kinetic_energy_percent": {"C": 99}}], "zero_point_energy_meV_per_atom": 73.6, "vibrational_free_energy_meV_per_atom": {"50 K": 74, "100 K": 72, "200 K": 64, "298 K": 48, "600 K": -32, "1000 K": -194}, "vibrational_entropy_J_per_K_mol_atoms": {"50 K": 1.0, "100 K": 4.5, "200 K": 11.7, "298 K": 18.1, "600 K": 32.5, "1000 K": 44.6}, "isochoric_heat_capacity_J_per_K_mol_atoms": {"50 K": 2.8, "100 K": 7.5, "200 K": 13.8, "298 K": 18.0, "600 K": 22.7, "1000 K": 24.1}, "isochoric_specific_heat_at_298_K_J_per_g_K": 0.242, "mean_on_site_force_constant_N_per_m": {"Ti": 205, "Ta": 269, "C": 262}, "rms_displacement_along_one_axis_at_298_K_Å": {"Ti": 0.055, "Ta": 0.049, "C": 0.056}, "rms_displacement_along_one_axis_at_0_K_Å": {"Ti": 0.038, "Ta": 0.026, "C": 0.049}, "rms_displacement_by_axis_at_298_K_Å": {"Ti": {"a": 0.056, "b": 0.054, "c": 0.055}, "Ta": {"a": 0.048, "b": 0.05, "c": 0.048}, "C": {"a": 0.056, "b": 0.056, "c": 0.056}}}, "ground_state": {"method": "r²SCAN", "program": "dft", "energy_above_hull_meV_per_atom": 0, "magnetic_order": "none"}, "notes_on_the_results": {"notes": ["The zone's boundary is listed only where a wave doubles the cell. The softest mode there has 99% of its kinetic energy on Ta, and moves the atoms mostly along a. Ta moves furthest."]}, "run_times": {"this_property": ["r²SCAN single point, 65 runs: from 14 s (6 atoms, 1,536 k-points) to 2.5 min (24 atoms, 384 k-points) on 16 vCPUs, summing to 71 min.", "phonopy, phonon spectrum and thermal properties from given force constants (6 atoms): 3 s on 4 vCPUs (Intel Xeon).", "phonopy, phonon density of states from given force constants (6 atoms): 3 s on 4 vCPUs (Intel Xeon).", "phonopy, phonon dispersion from given force constants (6 atoms): 3 s on 4 vCPUs (Intel Xeon).", "Together these used 19 vCPU-hours."]}}